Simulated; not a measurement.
{"formula": "Sr6ZnAl2", "space_group": "Immm", "property": "plasma frequency and Fermi velocity", "method": {"name": "r²SCAN", "program": "The DFT code and BoltzTraP2 26.3.1", "known_error": "In our tests on 28 metals, its plasma frequencies missed the measured ones by 13% in the median and were mostly too high, most of all in the magnets Fe and FeSn, at 1.7 and 2.6 times the measured."}, "notes": ["BoltzTraP2 interpolated the bands from 365 irreducible k-points. The sums over the Fermi surface are at 300 K, without spin–orbit coupling. The plasma frequency is Drude's, unscreened. All electrons are taken to have one mean free path λ, which isn't calculated. Correlations that make electrons heavier are left out.", "These are the figures of the magnetic order that is given, and can change much with that order.", "The remaining notes are on the crystal's structure and ground state.", "r²SCAN can give a metal moments that are too large, or that the real one lacks, and can choose the wrong order."], "values": {"plasma_frequency_eV": 1.5, "rms_fermi_velocity_1e5_m_per_s": 2.31, "resistivity_times_mean_free_path_1e-16_ohm_m2": 54.2, "lowest_plasma_frequency_eV": 1.21, "highest_plasma_frequency_eV": 1.64, "resistivity_times_mean_free_path_along_best_axis_1e-16_ohm_m2": 46.4, "resistivity_times_mean_free_path_along_worst_axis_1e-16_ohm_m2": 79.3, "spin_polarisation_of_current_percent": -15}, "structure": {"cell": {"a": 10.788, "b": 11.057, "c": 11.982}, "sites": [["Sr", "8l", 0, 0.3025, 0.3241], ["Sr", "8m", 0.1969, 0, 0.2436], ["Sr", "8n", 0.1789, 0.2682, 0], ["Zn", "2a", 0, 0, 0], ["Zn", "2c", 0.5, 0.5, 0], ["Al", "4e", 0.3704, 0, 0], ["Al", "4j", 0.5, 0, 0.3921]], "relaxed_in": "r²SCAN", "starting_structure": "a calculated one from the Alexandria database"}, "ground_state": {"method": "r²SCAN", "program": "dft", "energy_above_hull_meV_per_atom": 81, "magnetic_order": "ferromagnetic"}, "notes_on_the_results": {"notes": ["The plasma frequency is 1.64 eV along c, 1.61 along b and 1.21 along a, with a root mean square of 1.50.", "The resistivity times λ is 46.4 × 10⁻¹⁶ Ω m² along b, 47.1 along c and 79.3 along a, with a harmonic mean of 54.2.", "The mean plasma frequency is 0.98 eV for the majority spin and 1.14 eV for the minority spin, which add in squares. In these sums the two spins have 0.24 and 0.40 states per eV and atom, with root-mean-square velocities of 2.44 and 2.22 × 10⁵ m/s. With one relaxation time, the current's spin polarisation is 15%, in favour of the minority spin."]}, "run_times": {"this_property": ["r²SCAN single point with band energies, 7 runs (18 atoms, 5×5×5 k-mesh, spin-polarised): from 65 s (bands at 25 k-points) to 3.4 min (bands at 320 k-points) on 16 vCPUs (Intel Xeon), summing to 13 min.", "BoltzTraP2, band interpolation and Boltzmann transport, 4 runs (18 atoms): from 3 s (21 bands, 25 irreducible k-points) to 5 s (22 bands, 365 irreducible k-points) on 4 vCPUs, summing to 15 s.", "Together these used 3.5 vCPU-hours."]}}